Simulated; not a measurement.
{"formula": "MgPuI6", "space_group": "P-31m", "property": "Bader charges", "method": {"name": "r²SCAN+rVV10, with Bader's analysis of the density", "program": "our DFT code", "known_error": "In our tests on over 100 crystals, our DFT code's and VASP's mean charges of an element differed by 0.01 e in the median, and by about 0.3 e at most, in perchlorates, where our DFT code's match a calculation with all the electrons."}, "notes": ["A Bader charge is not an oxidation state: in a salt it's usually smaller, and in an alloy it also counts how the atoms share the space.", "Our own script averages the atoms' charges, and gives any maximum of the density on a bond between two like atoms of a non-metal or metalloid to those atoms.", "The values leave out spin–orbit coupling.", "The remaining notes are on the crystal's structure and ground state.", "A partly filled 5f shell has several states in r²SCAN, and a calculation can end in one that is up to 0.1 eV per atom above the lowest, with another gap and another ranking of the magnetic orders.", "r²SCAN puts the filled 5f levels of plutonium too high and the empty ones too low, so the real gap may be much wider than r²SCAN's, as it was by 1.5 to 2 eV in our tests of three dioxides.", "The ground state's two gaps alone don't show whether spin–orbit coupling has inverted the bands.", "r²SCAN+rVV10 can choose the wrong magnetic order, or give one to a crystal that really has none."], "caution": "The crystal's structure or ground state is in some doubt; see the notes after the results.", "structure": {"cell": {"a": 7.189, "c": 7.316}, "sites": [["Mg", "1a", 0, 0, 0], ["Pu", "1b", 0, 0, 0.5], ["I", "6k", 0.3237, 0, 0.2402]], "relaxed_in": "r²SCAN+rVV10", "starting_structure": "a calculated one from the Alexandria database"}, "values": {"mean_charges_e": {"Mg": 1.67, "Pu": 1.82, "I": -0.58}, "mean_basin_volumes_Å3": {"Mg": 6.4, "Pu": 21.0, "I": 49.6}}, "ground_state": {"method": "r²SCAN+rVV10", "program": "our DFT code", "energy_above_hull_meV_per_atom": 50, "magnetic_order": "antiferromagnetic"}, "notes_on_the_results": {"notes": ["The remaining notes are on the crystal's structure and ground state.", "The crystal's relaxation began in space group C2/m with 8 atoms in the primitive cell, and ended within 0.03 Å of the higher symmetry of space group P-31m.", "The ground state's moments on plutonium are the spins alone, without the orbital moments that spin–orbit coupling brings. The real moments on plutonium, and their order, may be quite different, or they may vanish.", "Relaxing the crystal in its magnetic order failed or led to another order, so its structure is not its own minimum."]}, "run_times": {"this_property": ["Our DFT code, r²SCAN+rVV10 single point with Bader charges (16 atoms, 72 k-points, spin-polarised): 9.1 min on 16 vCPUs (Intel Xeon)."]}}